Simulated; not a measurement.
{"formula": "Y3Rh4", "space_group": "R-3", "property": "plasma frequency and Fermi velocity", "method": {"name": "r²SCAN", "program": "The DFT code and BoltzTraP2 26.3.1", "known_error": "In our tests on 28 metals, its plasma frequencies missed the measured ones by 13% in the median and were mostly too high, most of all in the magnets Fe and FeSn, at 1.7 and 2.6 times the measured."}, "notes": ["BoltzTraP2 interpolated the bands from 1128 irreducible k-points. The sums over the Fermi surface are at 300 K, without spin–orbit coupling. The plasma frequency is Drude's, unscreened. All electrons are taken to have one mean free path λ, which isn't calculated. Correlations that make electrons heavier are left out."], "structure": {"cell": {"a": 12.566, "c": 5.789}, "sites": [["Y", "18f", 0.0399, 0.2177, 0.2103], ["Rh", "3a", 0, 0, 0], ["Rh", "3b", 0, 0, 0.5], ["Rh", "18f", 0.0477, 0.2504, 0.6888]], "relaxed_in": "r²SCAN", "starting_structure": "a calculated one from the Alexandria database"}, "values": {"plasma_frequency_eV": 2.75, "rms_fermi_velocity_1e5_m_per_s": 3.18, "resistivity_times_mean_free_path_1e-16_ohm_m2": 23.0, "lowest_plasma_frequency_eV": 2.72, "highest_plasma_frequency_eV": 2.77, "resistivity_times_mean_free_path_along_best_axis_1e-16_ohm_m2": 22.9, "resistivity_times_mean_free_path_along_worst_axis_1e-16_ohm_m2": 23.0}, "ground_state": {"method": "r²SCAN", "program": "dft", "energy_above_hull_meV_per_atom": 80, "magnetic_order": "none"}, "notes_on_the_results": {"notes": ["The plasma frequency is 2.77 eV in the ab plane and 2.72 along c, with a root mean square of 2.75. On their own k-mesh, these sums have 0.54 states per eV and atom at the Fermi level.", "The resistivity times λ is 23.0 × 10⁻¹⁶ Ω m² in the ab plane and 22.9 along c, with a harmonic mean of 23.0."]}, "run_times": {"this_property": ["r²SCAN single point with band energies, 8 runs (14 atoms, 175 k-points): from 9 s (bands at 62 k-points) to 51 s (bands at 564 k-points) on 16 vCPUs, summing to 4.3 min.", "BoltzTraP2, band interpolation and Boltzmann transport, 4 runs (14 atoms, 7 bands): from 3 s (62 irreducible k-points) to 11 s (1,128 irreducible k-points) on 4 vCPUs (AMD EPYC), summing to 23 s.", "Together these used 71 vCPU-minutes."]}}